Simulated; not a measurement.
{"material": "amorphous SiO₂/largely crystalline HfO₂ with an oxide layer of 75% Dy and 25% Na", "family": "dipole layers between amorphous silica and largely crystalline hafnia", "design": {"dopant": "Na", "codopant": "Dy", "share": 75}, "added_cations_1e14_per_cm2": {"Dy": 5.44, "Na": 1.81}, "method": "Learned potentials made this structure. NEP89 quenched the two films, and PET-MAD relaxed them, and then, with every mass set to 25 u, melted the middle of the stack at 5000 K, held it at 3200 K for 4.5 ps, cooled it to 1400 K in 9 ps and then to 100 K, and relaxed it. r²SCAN in our DFT code at 500 eV (PAW, Γ point, dipole correction) then relaxed it for up to 12 steps, towards 0.12 eV/Å. Atoms tagged 0 stayed where the potentials put them, and those tagged 2 moved as one body. The undoped stacks' and crystalline oxides' values were calculated beforehand in our DFT code, with the same PAW files. A threshold shift is the vacuum step of a blank, which is the same stack with a layer of HfO₂, less this stack's. The learned potential is poor for open 4f shells, so it melted Y in place of Dy, and only the DFT relaxation tells the two apart. There Dy is trivalent, with its 4f electrons held in the core, so their levels are left out of the gap.", "check_against_measurements": "This method missed its check: for six elements, differences between mean shifts were 0.32 V off, where 0.25 was allowed and predicting no change gives 0.44. That supports a large change's direction, and not its size. The other quantities are unchecked. Measured with Dy alone, in other stacks: about −0.25 V from a 1 nm cap, of which an unknown share reached the interface (Van Elshocht et al., Journal of Vacuum Science and Technology B 27, 209, 2009). No measured shift was compared for Na.", "limits": "There is no silicon channel, gate metal or fixed charge, and the layer was put at the interface by hand. The potentials have no explicit long-range electrostatics. PET-MAD's energies favour large dipoles more than r²SCAN's do, so it probably exaggerates differences between layers. The slab's free faces can set its gap. The melt's height is fixed by an assumed volume for each oxide, which the added thickness mostly repeats.", "note": "This is one small glass. Its step scatters from glass to glass by 0.6 to 1.2 V, depending on the layer, so only the mean of many is a prediction. A state's shares are as our DFT code divides it among the atoms, and another division would give other shares.", "caution": "Some of these results are doubtful; see the notes after them.", "zero_of_the_shifts": "The blank only adds HfO₂ to HfO₂, which should shift nothing, yet its vacuum step lies 0.26 ± 0.05 V from that of the stack with no layer, for an unknown cause. So the zero of these shifts is unsure by about that much, and those from the blank were mostly more negative than the measured ones.", "threshold_shift_of_all_cells_V": {"mean": -0.84, "standard_error": 0.089, "cells": 127, "mean_from_the_stack_with_no_layer": -0.579}, "r2SCAN": {"vacuum_step_hafnia_less_silica_eV": 0.171, "slab_gap_eV": 3.712, "highest_filled_state_shares": {"O": 0.95, "Si": 0.0, "Hf": 0.01, "Dy": 0.03, "Na": 0.01}, "lowest_empty_state_shares": {"O": 0.66, "Si": 0.29, "Hf": 0.01, "Dy": 0.02, "Na": 0.02}, "threshold_shift_V": -1.721, "largest_force_left_eV_per_angstrom": 0.334, "dopants": {"Dy": {"effective_coordination_number": 5.01, "oxygen_bond_angstrom": 2.266, "share_of_its_oxygens_on_Si": 0.35, "share_of_its_oxygens_on_Hf": 0.73}, "Na": {"effective_coordination_number": 5.19, "oxygen_bond_angstrom": 2.404, "share_of_its_oxygens_on_Si": 0.56, "share_of_its_oxygens_on_Hf": 0.44}}, "Si_O_Si_bridges": 43, "oxygens_on_one_Si": 10, "O_O_bonds": 0}, "structure_from_the_learned_potentials": {"cell_angstrom": [10.5, 10.5, 29.0], "elements": "O O Si O O O O O O O Si O O O Si Si O O Si Si O O Si Si O O Si O Si Si O Si Si Si Si Si O Si Si O Si O Si O O O O O Si O O O O O O Si O O O O O O O Si O O Si O O O O O Hf O O Hf O O O O O Hf Hf Hf O Hf O O O O Hf O O O Hf O O Hf Hf O O O O O O O Hf O O O Hf Hf Hf O O O O O O O O Hf O O O Hf Hf Hf O Hf O Hf O O Hf O O O O Hf Hf Hf O O O O O Dy O O Dy O Dy Na Dy O Dy O Dy O Na O", "tags": "010111010010110100001001011111000111000000000101000011110111110111111000211212212211112222212211112211211212211121122121221121121222211211221221111111111111111111", "positions_angstrom": [[8.918, 8.432, 8.36], [0.798, 9.496, 12.958], [9.775, 1.052, 7.126], [7.196, 7.887, 10.655], [1.018, 1.512, 13.437], [5.438, 0.54, 11.053], [4.837, 8.443, 7.958], [0.868, 6.961, 12.11], [6.283, 1.078, 8.574], [0.777, 1.049, 6.539], [6.386, 7.809, 12.091], [5.702, 6.305, 5.53], [0.599, 0.542, 11.002], [5.151, 6.225, 9.88], [7.134, 6.383, 6.402], [1.394, 0.406, 12.4], [3.78, 4.45, 5.275], [2.109, 9.531, 5.414], [1.842, 8.138, 6.256], [5.511, 2.351, 7.928], [7.081, 8.041, 13.505], [2.535, 3.349, 7.228], [4.111, 5.93, 5.925], [8.338, 3.468, 10.378], [6.579, 3.515, 7.705], [9.721, 7.906, 13.886], [0.23, 1.694, 9.968], [4.806, 4.088, 11.42], [10.401, 8.207, 12.454], [8.457, 8.709, 9.948], [4.159, 5.885, 7.549], [8.142, 3.76, 7.428], [2.794, 3.078, 8.798], [2.564, 8.047, 17.788], [3.133, 4.427, 11.391], [2.101, 6.583, 13.109], [8.94, 2.442, 6.827], [2.239, 0.499, 6.112], [9.228, 8.556, 6.769], [8.087, 7.658, 6.0], [5.133, 6.892, 8.393], [8.111, 5.044, 6.402], [3.501, 2.99, 5.964], [4.367, 2.756, 8.997], [4.866, 2.257, 6.454], [9.839, 2.868, 10.766], [2.849, 6.98, 5.606], [7.39, 4.668, 10.966], [3.508, 9.333, 8.287], [3.264, 0.193, 7.393], [6.653, 6.576, 7.944], [2.259, 8.384, 7.824], [9.627, 8.514, 11.053], [3.158, 5.922, 12.06], [2.406, 3.434, 12.376], [4.222, 9.96, 11.281], [0.204, 7.961, 6.312], [2.656, 4.366, 9.828], [7.868, 10.213, 10.08], [5.938, 6.248, 12.281], [4.979, 8.719, 12.039], [3.031, 0.18, 12.107], [8.663, 4.085, 8.938], [6.738, 0.832, 10.099], [3.555, 9.585, 9.864], [9.323, 5.02, 13.774], [5.864, 5.262, 11.0], [1.656, 2.093, 9.326], [6.847, 5.165, 15.241], [9.102, 10.183, 6.517], [2.8, 1.732, 5.181], [9.939, 0.973, 8.746], [10.373, 8.052, 23.392], [5.141, 0.282, 20.166], [8.599, 5.256, 20.136], [6.872, 2.804, 23.394], [1.543, 5.165, 20.174], [1.625, 4.097, 23.766], [3.372, 1.329, 22.005], [5.149, 5.55, 20.214], [10.371, 9.303, 21.808], [3.372, 2.803, 23.392], [3.473, 1.319, 19.547], [0.209, 3.597, 19.652], [6.576, 4.114, 17.619], [10.4, 1.306, 16.57], [8.623, 1.658, 23.819], [3.372, 6.58, 22.007], [6.874, 6.579, 22.006], [8.621, 9.347, 23.766], [8.623, 5.466, 22.294], [10.215, 4.651, 18.136], [10.373, 6.581, 22.003], [1.621, 1.656, 23.817], [2.58, 5.22, 16.168], [7.322, 0.936, 17.282], [1.754, 0.272, 20.225], [0.029, 9.952, 19.502], [3.373, 8.053, 23.393], [5.122, 1.657, 23.818], [1.663, 5.52, 14.275], [8.876, 6.899, 16.42], [10.372, 1.33, 22.006], [3.91, 4.954, 17.703], [1.596, 0.557, 15.86], [5.123, 6.907, 23.818], [8.324, 6.444, 14.528], [6.872, 9.302, 21.81], [10.372, 4.054, 21.812], [1.716, 6.734, 17.158], [6.815, 4.274, 19.616], [9.075, 6.372, 18.388], [6.874, 8.052, 23.393], [9.426, 8.243, 18.833], [8.677, 0.11, 20.176], [5.118, 4.097, 23.767], [8.619, 4.099, 23.768], [3.79, 7.698, 18.767], [6.873, 1.33, 22.006], [4.783, 2.959, 19.685], [8.625, 6.906, 23.819], [5.122, 0.216, 22.293], [5.018, 2.753, 15.169], [9.716, 9.99, 16.284], [3.372, 4.053, 21.808], [3.478, 1.543, 15.818], [7.008, 0.8, 19.281], [1.621, 0.217, 22.291], [3.847, 1.083, 17.668], [5.122, 5.467, 22.294], [5.122, 9.347, 23.767], [8.621, 0.218, 22.293], [6.872, 4.052, 21.81], [9.357, 2.576, 15.491], [3.435, 4.511, 19.616], [1.62, 9.347, 23.764], [7.36, 2.208, 10.634], [7.851, 2.626, 19.573], [3.373, 9.301, 21.809], [10.373, 2.803, 23.394], [5.767, 5.883, 16.778], [1.622, 5.467, 22.294], [1.621, 6.906, 23.818], [4.279, 0.148, 14.69], [2.62, 7.889, 13.879], [3.076, 8.732, 16.4], [2.011, 3.28, 15.8], [4.545, 8.523, 14.823], [4.204, 6.08, 15.411], [6.165, 7.814, 16.191], [5.637, 7.955, 19.852], [6.756, 9.311, 18.762], [7.827, 9.041, 16.996], [5.053, 4.734, 13.848], [7.084, 2.796, 16.025], [6.973, 6.482, 18.502], [1.05, 8.977, 15.399], [1.37, 9.03, 18.275], [0.524, 3.56, 13.946], [2.111, 2.897, 19.327], [4.392, 1.972, 12.868], [10.435, 1.413, 18.565]]}, "structure_after_r2SCAN": {"cell_angstrom": [10.5, 10.5, 29.0], "elements": "O O Si O O O O O O O Si O O O Si Si O O Si Si O O Si Si O O Si O Si Si O Si Si Si Si Si O Si Si O Si O Si O O O O O Si O O O O O O Si O O O O O O O Si O O Si O O O O O Hf O O Hf O O O O O Hf Hf Hf O Hf O O O O Hf O O O Hf O O Hf Hf O O O O O O O Hf O O O Hf Hf Hf O O O O O O O O Hf O O O Hf Hf Hf O Hf O Hf O O Hf O O O O Hf Hf Hf O O O O O Dy O O Dy O Dy Na Dy O Dy O Dy O Na O", "tags": "010111010010110100001001011111000111000000000101000011110111110111111000211212212211112222212211112211211212211121122121221121121222211211221221111111111111111111", "positions_angstrom": [[8.918, 8.432, 8.36], [0.911, 9.51, 12.963], [9.775, 1.052, 7.126], [7.341, 7.884, 10.691], [1.002, 1.545, 13.472], [5.456, 0.574, 11.033], [4.837, 8.443, 7.958], [1.088, 7.091, 12.061], [6.283, 1.078, 8.574], [0.777, 1.049, 6.539], [6.428, 7.872, 12.064], [5.702, 6.305, 5.53], [0.633, 0.576, 11.026], [5.197, 6.263, 9.885], [7.134, 6.383, 6.402], [1.435, 0.461, 12.43], [3.78, 4.45, 5.275], [2.109, 9.531, 5.414], [1.842, 8.138, 6.256], [5.511, 2.351, 7.928], [6.976, 8.217, 13.507], [2.535, 3.349, 7.228], [4.111, 5.93, 5.925], [8.38, 3.484, 10.391], [6.579, 3.515, 7.705], [9.551, 7.93, 13.494], [0.246, 1.692, 9.97], [4.893, 4.108, 11.378], [10.526, 8.279, 12.305], [8.531, 8.744, 9.939], [4.159, 5.885, 7.549], [8.142, 3.76, 7.428], [2.794, 3.078, 8.798], [3.1, 8.172, 17.726], [3.222, 4.443, 11.371], [2.319, 6.702, 13.057], [8.94, 2.442, 6.827], [2.239, 0.499, 6.112], [9.228, 8.556, 6.769], [8.087, 7.658, 6.0], [5.133, 6.892, 8.393], [8.111, 5.044, 6.402], [3.501, 2.99, 5.964], [4.367, 2.756, 8.997], [4.866, 2.257, 6.454], [9.876, 2.88, 10.743], [2.849, 6.98, 5.606], [7.457, 4.692, 10.986], [3.508, 9.333, 8.287], [3.264, 0.193, 7.393], [6.653, 6.576, 7.944], [2.259, 8.384, 7.824], [9.846, 8.604, 10.858], [3.294, 5.948, 11.998], [2.505, 3.453, 12.364], [4.226, 10.007, 11.259], [0.204, 7.961, 6.312], [2.687, 4.369, 9.819], [7.885, 10.226, 10.078], [6.046, 6.292, 12.271], [4.999, 8.718, 11.884], [3.066, 0.261, 12.09], [8.663, 4.085, 8.938], [6.762, 0.852, 10.098], [3.535, 9.638, 9.845], [9.534, 5.045, 13.691], [5.936, 5.303, 10.999], [1.659, 2.088, 9.299], [7.075, 5.239, 15.2], [9.102, 10.183, 6.517], [2.8, 1.732, 5.181], [9.939, 0.973, 8.746], [10.904, 8.321, 23.334], [5.647, 0.541, 20.081], [9.236, 5.388, 20.003], [7.404, 3.073, 23.336], [2.073, 5.567, 20.099], [2.157, 4.366, 23.708], [3.904, 1.598, 21.947], [5.668, 5.772, 20.152], [10.902, 9.572, 21.75], [3.904, 3.072, 23.334], [3.932, 1.566, 19.5], [0.759, 4.147, 19.633], [6.897, 4.281, 17.576], [10.603, 1.202, 16.319], [9.154, 1.927, 23.761], [3.904, 6.849, 21.949], [7.405, 6.848, 21.948], [9.153, 9.616, 23.708], [9.154, 5.736, 22.236], [10.836, 4.985, 17.948], [10.905, 6.85, 21.945], [2.153, 1.925, 23.759], [2.901, 5.348, 16.087], [7.913, 1.008, 17.15], [2.231, 0.558, 20.168], [0.544, 10.069, 19.454], [3.904, 8.322, 23.336], [5.654, 1.926, 23.76], [1.862, 5.691, 14.255], [9.236, 6.963, 16.25], [10.904, 1.599, 21.948], [4.233, 5.078, 17.608], [1.942, 0.61, 15.818], [5.655, 7.176, 23.76], [8.536, 6.462, 14.44], [7.403, 9.571, 21.752], [10.903, 4.323, 21.754], [2.138, 7.021, 16.938], [7.314, 4.469, 19.541], [9.536, 6.569, 18.209], [7.406, 8.321, 23.335], [9.873, 8.446, 18.58], [9.174, 0.29, 20.144], [5.65, 4.366, 23.709], [9.151, 4.368, 23.71], [4.374, 7.658, 18.586], [7.404, 1.599, 21.949], [5.226, 3.205, 19.638], [9.156, 7.175, 23.761], [5.654, 0.485, 22.236], [5.417, 2.761, 15.1], [10.063, 9.885, 15.849], [3.904, 4.322, 21.75], [3.809, 1.634, 15.751], [7.545, 0.908, 19.19], [2.153, 0.486, 22.233], [4.253, 1.296, 17.616], [5.654, 5.736, 22.236], [5.653, 9.616, 23.709], [9.153, 0.487, 22.235], [7.404, 4.321, 21.752], [9.683, 2.741, 15.455], [3.952, 4.753, 19.568], [2.152, 9.616, 23.706], [7.394, 2.225, 10.624], [8.249, 2.791, 19.391], [3.904, 9.57, 21.751], [10.904, 3.072, 23.336], [6.058, 6.028, 16.763], [2.153, 5.736, 22.236], [2.153, 7.176, 23.761], [4.509, 0.247, 14.513], [2.937, 7.992, 13.793], [3.582, 8.974, 16.395], [2.482, 3.394, 15.603], [4.934, 8.634, 14.718], [4.506, 6.199, 15.333], [6.512, 7.915, 16.157], [6.126, 8.124, 19.807], [7.218, 9.447, 18.676], [8.226, 9.135, 16.848], [5.312, 4.72, 13.862], [7.441, 2.944, 15.992], [7.463, 6.6, 18.449], [1.559, 9.004, 15.377], [1.984, 9.069, 18.457], [0.762, 3.659, 13.964], [2.53, 3.184, 19.323], [4.665, 1.973, 12.852], [10.817, 1.131, 18.247]]}, "notes_on_the_results": {"known_limit": "Where our DFT code holds a lanthanide's 4f shell in the core, it uses pslibrary's PAW files with an added f projector. That projector was set by agreement with VASP, so a repeat in VASP isn't wholly independent. "}, "run_times": ["melt and quench of 2 cells with the learned potential PET-MAD, 64 runs (162 atoms): 2,286 to 7,151 s each on 4 vCPUs (AMD EPYC, Intel Xeon).", "r²SCAN relaxation in our DFT code, 127 runs (162 atoms): 120 to 1,140 s each on 16 vCPUs (AMD EPYC, Intel Xeon).", "HSE06 single point in our DFT code, 4 runs (162 atoms): 818 to 1,476 s each on 16 vCPUs (Intel Xeon)."]}